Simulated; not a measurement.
{"material": "amorphous Ta₅₉Nb₂₃Al₁₈", "nominal_atomic_percent": {"Al": 18.0, "Nb": 23.0, "Ta": 59.0}, "how_its_cells_were_made": "The learned potential PET-MAD-S 1.6 cooled 6 melts of about 100 atoms (starting temperature 3000 to 3400 K) at 33 to 110 K/ps, with its pressure corrected to DFT's, to 45% of their starting temperature, and then to 300 K in a few ps. VASP, in r²SCAN at one k-point, without spin, then relaxed each glass's atoms and volume at 0 K. So fast a quench leaves more disorder than a real glass has, and the composition may really crystallise or unmix.", "cell": "Number 6 of 6. One cell's values scatter about the glass's.", "atoms_in_the_cell": {"Al": 18, "Nb": 23, "Ta": 59}, "structure": {"method": "A learned potential's quench, relaxed in r²SCAN by VASP.", "cubic_cell_side_angstrom": 12.174, "positions_angstrom": {"Al": [[10.12, 1.01, 1.82], [2.43, 0.43, 8.04], [11.72, 11.81, 0.46], [0.03, 8.57, 3.46], [4.11, 1.69, 10.85], [4.48, 5.89, 3.98], [8.0, 9.24, 6.65], [4.49, 3.38, 4.95], [3.17, 10.66, 4.33], [8.58, 0.14, 3.87], [7.86, 2.44, 1.17], [10.44, 6.09, 11.5], [0.42, 4.88, 10.28], [7.91, 10.15, 11.47], [3.97, 7.44, 7.15], [9.75, 10.87, 5.55], [0.15, 0.31, 10.14], [3.95, 8.82, 11.88]], "Nb": [[5.55, 5.19, 7.33], [5.91, 4.27, 0.02], [1.72, 2.8, 5.13], [3.0, 10.13, 7.24], [10.28, 10.47, 2.72], [11.04, 6.48, 2.15], [10.79, 2.75, 9.04], [5.37, 9.93, 6.21], [10.3, 11.83, 8.14], [3.31, 1.04, 3.25], [9.57, 0.69, 11.16], [11.94, 2.47, 11.76], [1.89, 6.95, 11.72], [10.38, 3.73, 1.17], [12.11, 7.79, 9.98], [5.15, 1.68, 1.34], [5.51, 9.63, 9.78], [6.73, 7.46, 11.68], [2.53, 5.37, 5.79], [9.22, 5.64, 3.79], [0.6, 4.45, 7.41], [6.11, 9.3, 1.29], [3.09, 11.3, 10.28]], "Ta": [[8.25, 4.02, 7.95], [0.96, 11.14, 2.68], [5.21, 0.32, 8.6], [4.19, 6.37, 1.19], [8.05, 1.41, 8.76], [6.77, 1.28, 11.07], [6.25, 4.2, 2.69], [0.07, 1.53, 7.33], [8.31, 5.39, 0.88], [6.47, 7.25, 5.41], [0.69, 10.36, 8.58], [7.13, 11.94, 6.25], [12.01, 4.36, 3.76], [2.84, 5.3, 8.79], [6.19, 2.41, 6.87], [7.55, 5.75, 9.86], [10.63, 10.22, 10.58], [9.63, 8.27, 4.57], [1.32, 10.03, 11.63], [6.44, 7.73, 8.32], [11.21, 0.97, 4.55], [8.68, 6.55, 6.8], [10.57, 5.85, 8.55], [11.67, 6.67, 5.49], [2.06, 0.93, 0.38], [7.54, 9.65, 3.87], [4.7, 8.61, 3.58], [3.16, 4.16, 11.63], [4.31, 0.54, 5.88], [8.93, 8.42, 1.25], [4.67, 6.39, 10.31], [2.3, 8.19, 5.05], [7.81, 10.85, 8.92], [6.52, 1.79, 3.99], [0.12, 9.97, 5.71], [2.36, 8.59, 1.99], [3.44, 10.95, 1.51], [5.37, 11.46, 11.93], [1.14, 7.58, 7.51], [1.77, 6.29, 3.13], [6.83, 6.94, 2.61], [5.71, 3.45, 9.5], [10.41, 4.05, 6.07], [8.97, 8.1, 9.78], [1.74, 2.56, 9.69], [9.02, 1.71, 6.18], [1.47, 0.2, 5.42], [0.92, 4.69, 0.95], [5.63, 11.45, 3.42], [7.36, 4.37, 5.23], [10.59, 8.77, 7.62], [9.31, 2.91, 3.61], [0.56, 1.94, 2.43], [11.7, 8.61, 0.68], [3.42, 2.87, 7.45], [7.69, 11.77, 1.43], [8.8, 3.48, 10.83], [2.79, 8.47, 9.51], [3.17, 3.82, 2.49]]}}, "density": {"method": "The volume that VASP's r²SCAN gave after the learned potential's quench.", "known_error": "Against 31 measured amorphous metals it was 3% high on average, and its root-mean-square error in a change was 9%.", "g_per_cm3": 12.2}, "resistivity": {"method": "Calculated by the Kubo–Greenwood formula, in r²SCAN without spin, by our plane-wave PAW DFT code, at 500 eV on a shifted 3×3×3 mesh. The formula's delta function is broadened to a half-width of 0.1 eV at 1/e of its height. The conductivity is averaged over the axes. The structure is VASP's relaxed one, with no thermal motion, so the temperature enters only by the Fermi function. Spin–orbit coupling, localisation beyond the cell, and a real sample's impurities, voids and surfaces are left out.", "known_error": "It narrowly missed our bar on 93 measured amorphous metals with under 40% of Mn, Fe and Co. It was about 10% low on average, and the root-mean-square error of the logarithm was 26% (32% among films), against 53% for one constant. By a split made afterwards, the 71 that are based on transition metals give 21% against 28%, with 83% of clearly different pairs in the right order, where our bar is 85%. All ten that measure over 300 µΩ cm came out at 0.4 to 0.7 of that. Only one of the 93 held nitrogen, and none was a boride or phosphide of an early transition metal.", "cautions": ["Some of these results are doubtful; see the notes after them."], "at_300_k_microohm_cm": 158.0, "at_other_broadenings_microohm_cm": {"0.05 eV": 166.0, "0.2 eV": 152.0, "0.4 eV": 144.0}, "notes_on_the_results": {"cautions": ["In this cell, the program found no broadening at which the conductivity is level at 300 K.", "Among the checked alloys that were calculated at 100 to 200 µΩ cm, one constant did as well as this method (22%), so a small difference from another such alloy may not be real."]}}, "density_of_states": {"method": "Our sums over the same levels, in r²SCAN without spin, by our plane-wave PAW DFT code, each broadened by exp(−x²/s²) with s = 0.15 eV, and counting both spins.", "known_error": "It wasn't checked against measurements. A measured Sommerfeld coefficient is larger than the bare one, by the electrons' coupling to vibrations and spins.", "at_the_fermi_level_per_ev_and_atom": 0.73}, "run_times": ["r²SCAN ground state and Kubo–Greenwood sums in our DFT code (100 atoms): 376 s on 16 vCPUs (AMD EPYC)."]}